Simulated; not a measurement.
{"formula": "ZnSb", "space_group": "Pa-3", "property": "relaxed structure and ground state", "method": {"name": "vdW-DF2", "program": "VASP 6.6.1", "in_general": "The crystal is relaxed with density functional theory in VASP, a plane-wave PAW code, using vdW-DF2, a nonlocal van der Waals functional, with spin. DFT starts from a learned potential's guess (PET-MAD or PET-OMat) where that lies near the starting structure, and from the starting structure too where the guess goes far. A few collinear magnetic orders are tried wherever a moment survives, and the relaxation keeps the starting symmetry unless such an order lowers it. All this is at 0 K, for perfectly ordered crystals, without zero-point energy, spin–orbit coupling or a Hubbard U. VASP gives the energies, forces and stresses, and our own optimiser moves the atoms and the cell, with the stress corrected for the finite cutoff."}, "structure": {"cell": {"a": 7.816}, "sites": [["Zn", "8c", 0.1267, 0.1267, 0.1267], ["Sb", "8c", 0.392, 0.392, 0.392]], "relaxed_in": "vdW-DF2", "starting_structure": "a measured one from the Crystallography Open Database", "before_relaxation": {"space_group": "Pbca", "cell": {"a": 6.218, "b": 7.741, "c": 8.115}, "sites": [["Zn", "8c", 0.0461, 0.1115, 0.1327], ["Sb", "8c", 0.142, 0.5841, 0.8917]]}}, "values": {"volume_Å3_per_atom": 29.84, "density_g_per_cm3": 5.21, "formation_energy_eV_per_atom": -0.087, "band_gap_eV": 0.0, "magnetic_order": "none"}, "measured": ["The calculation began from the structure of COD 9008882 (Wyckoff, Crystal Structures, volume 1, 1963)."], "notes_on_the_results": {"notes": ["Relaxed ZnSb: space group Pa-3, 16 atoms in the primitive cell, 29.84 Å³ per atom, 5.21 g/cm³", "The crystal began in space group Pbca with 16 atoms in the primitive cell, and ended within 0.03 Å of this higher symmetry.", "Neighbours: Zn has 3 Sb at 2.77 Å [trigonal plane]. Sb has 3 Zn at 2.77 Å and 1 Sb at 2.92 Å. The shortest Zn–Zn distance is 3.43 Å.", "DFT ends in this structure from a learned potential's guess, which lay near the starting structure.", "Formation energy: −0.087 eV per atom, from hcp Zn (space group P6_3/mmc) and rhombohedral Sb (space group R-3m).", "Magnetism: no moments. No lower state came from starting with parallel spins.", "Band gap (vdW-DF2): none, as the valence and conduction bands overlap, by at least 0.03 eV. The density of states at the Fermi level, averaged over about 0.1 eV, is 0.03 per eV per atom."]}, "run_times": {"this_calculation": ["VASP, vdW-DF2 single point, 3 runs (16 atoms, light settings): from 78 s (54 k-points) to 3.9 min (54 k-points, spin-polarised) on 32 vCPUs, summing to 6.9 min.", "The learned potential PET-OMat, finite-difference Hessian to precondition DFT's relaxation, 3 runs (16 atoms): 10 to 16 s each on 4 vCPUs (Intel Xeon), summing to 37 s.", "VASP, vdW-DF2 relaxation, 3 runs (16 atoms): from 8.1 min (54 k-points, 4 steps) to 32 min (48 k-points, 17 steps) on 32 vCPUs, summing to 53 min.", "VASP, vdW-DF2 single point with band energies (16 atoms, 96 k-points, bands at 293 k-points): 30 min on 32 vCPUs (AMD EPYC).", "Together these used 48 vCPU-hours."]}}